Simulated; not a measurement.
{"formula": "RbBaVS4", "space_group": "P2_1/m", "property": "orbital make-up of the electronic states", "method": {"name": "r²SCAN+rVV10, with Löwdin's projections of the states", "program": "our DFT code", "known_error": "In our tests on 61 crystals, our DFT code and VASP agreed within 0.05 eV on a centre and 1 point on a share nine times in ten, but another choice of orbitals often changes a share by 10 to 60% of itself, and typically moves a centre by 0.1 eV, or by 0.3 for an early metal's d and 0.7 for a metal's p."}, "notes": ["Our DFT code projects the states on free atoms' orbitals, made orthogonal by Löwdin's method, and our own script averages over energy, so counts and shares are approximate.", "A shell's centre is the mean energy of the middle 80% of its filled states, over all its element's atoms, and its marks are the means around their 10% and 90% points. Its count includes its share of the bonds, so a formally empty shell has one too.", "Energies are from the valence-band top, and states are counted down to −17 eV. A shell may have gaps between its marks, so its centre is a mean and needn't be a level. Weight in a distant band can pull a mark far out, and the centre too.", "The shares of the highest filled and the lowest empty state are means over any states that are degenerate with them. Those within 0.3 eV can differ, since a flatter band nearby can outweigh that state.", "The rest of the states lies in shells that aren't named, such as most elements' outer s, or in no orbital, as between the atoms. Most metals' empty p shells aren't projected on, so their neighbours' counts and shares take in part of that weight.", "The empty d shell of Ba is projected on for the shares, and not for the counts.", "The d shell of Ba is wide enough to take in part of the neighbours' states, so its weight in the filled states can be too high.", "These states are calculated without spin–orbit coupling, which would split Ba 5p and Rb 4p.", "The remaining notes are on the crystal's structure and ground state.", "The gap in r²SCAN+rVV10 is typically 20 to 30% too narrow, by our tests."], "values": {"filled_shells": {"Rb 4p": {"electrons_per_atom": 6.0, "centre_eV": -9.88, "lower_mark_eV": -10.0, "upper_mark_eV": -9.8}, "Ba 5p": {"electrons_per_atom": 6.0, "centre_eV": -11.93, "lower_mark_eV": -12.7, "upper_mark_eV": -11.0}, "V 3d": {"electrons_per_atom": 3.7, "centre_eV": -2.32, "lower_mark_eV": null, "upper_mark_eV": -1.7}, "S 3p": {"electrons_per_atom": 4.8, "centre_eV": -1.79, "lower_mark_eV": -2.9, "upper_mark_eV": -0.5}}, "shares_within_0.3_eV_of_the_valence_band_top_percent": {"S 3p": 94, "Ba 5d": 2, "V 3d": 1, "the rest": 2}, "shares_within_0.3_eV_of_the_conduction_band_bottom_percent": {"V 3d": 67, "S 3p": 23, "Ba 5d": 4, "the rest": 5}, "shares_of_the_highest_filled_state_percent": {"S 3p": 96, "V 3d": 2, "Ba 5d": 1, "the rest": 1}, "shares_of_the_lowest_empty_state_percent": {"V 3d": 70, "S 3p": 19, "Ba 5d": 5, "the rest": 6}}, "structure": {"cell": {"a": 6.642, "b": 6.748, "c": 9.319, "beta": 109.3}, "sites": [["Rb", "2e", 0.1688, 0.25, 0.4112], ["Ba", "2e", 0.2805, 0.25, 0.9693], ["V", "2e", 0.6753, 0.25, 0.7859], ["S", "2e", 0.8378, 0.25, 0.0308], ["S", "2e", 0.8963, 0.25, 0.6641], ["S", "4f", 0.528, 0.0026, 0.2685]], "relaxed_in": "r²SCAN+rVV10", "starting_structure": "a calculated one from the Alexandria database"}, "ground_state": {"method": "r²SCAN+rVV10", "program": "our DFT code", "energy_above_hull_meV_per_atom": 0, "magnetic_order": "none"}, "notes_on_the_results": {"notes": ["Part of V 3d lies far down, among the s bands, which pull its lower mark down to −5.4 eV, so that isn't given as a value.", "The highest energy at which Rb 4p holds most of the states is −9.74 eV, and the next band begins 6.40 eV above that. The highest energy at which Ba 5p holds most of the states is −11.84 eV, with no empty range between that and the next filled states."]}, "run_times": {"this_property": ["Our DFT code, r²SCAN+rVV10 single point with density of states, 2 runs (14 atoms, 48 k-points, 567-point k-mesh for the density of states): 51 to 74 s each on 16 vCPUs (Intel Xeon).", "Of these, the runs added for the analysis of the shells (methods run: r²SCAN+rVV10) used 20 vCPU-minutes.", "Of these, the runs added for the analysis of the band edges (methods run: r²SCAN+rVV10) used 14 vCPU-minutes.", "A calculation may also rest on runs that weren't added for it."]}}